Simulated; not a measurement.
{"formula": "CoPt", "space_group": "Pmma", "property": "optical response and colour of a metal", "method": {"name": "r²SCAN", "program": "dft", "known_error": "In our tests on 21 metals, its reflectance near 633 nm missed the measured one by 4 percentage points in the median, but by 19 to 28 in copper, TiN and AuAl₂, and in an earlier test by 38 in VN."}, "notes": ["The spectrum is that of independent particles, without local fields or spin–orbit coupling. The free electrons' damping isn't calculated, but taken as 0.1 eV. The transitions between bands are smeared by 0.1 eV, and their lifetimes, which would smooth peaks and dips, are left out.", "A reflectance is a flat surface's at normal incidence, and the colour is that of its mirror reflection in daylight. They and ε are means over polarisations. The film is free-standing and has that mean ε, and the sunlight is AM1.5G. The sphere is far smaller than the wavelength, and a value for a range is a mean over photon energy.", "These are the figures of the magnetic order that is given, and can change much with that order. The plasma energy and colour can be far off if the moments are false.", "The lowest plasmon is taken as the first energy at which ε₁ rises through zero with an ε₂ under 2, or under 5 if that zero is sharp.", "The remaining notes are on the crystal's structure and ground state.", "r²SCAN puts the magnetic metals Cr, Fe and Co too low in energy beside many of their compounds, so one that has been made can seem unstable, most of all where that element is among its competing phases.", "r²SCAN can give a metal moments that are too large, or that the real one lacks, and can choose the wrong order."], "values": {"unscreened_plasma_energy_of_free_electrons_eV": 6.22, "least_unscreened_plasma_energy_over_polarisations_eV": 5.85, "polarisation_of_plasmon_and_onset": "along a", "interband_onset_eV": null, "reflectance_percent": {"450 nm": 62, "550 nm": 66, "633 nm": 68, "650 nm": 68}, "permittivity_at_633_nm": {"ε1": -11, "ε2": 33}, "interband_ε2": {"0.5 eV": 38, "0.75 eV": 30, "1 eV": 33, "1.25 eV": 40, "1.5 eV": 39, "2 eV": 31, "3 eV": 15, "5 eV": 6.8}, "plasmonic_quality_−ε1/ε2_at_633_nm": 0.35, "colour_CIELAB": {"L*": 85, "a*": 0, "b*": 3, "C*": 3}, "sunlight_absorbed_by_an_opaque_piece_percent": 33, "daylight_through_a_10_nm_film_percent": 15, "absorption_of_a_small_sphere_in_water_um2_per_um3": {"400 to 700 nm": 12, "700 to 1350 nm": 3.5}, "mean_interband_ε2_from_800_to_2500_nm": 35}, "structure": {"cell": {"a": 4.288, "b": 2.686, "c": 4.639}, "sites": [["Co", "2e", 0.25, 0, 0.1611], ["Pt", "2f", 0.25, 0.5, 0.6788]], "relaxed_in": "r²SCAN", "starting_structure": "a calculated one from the Open Quantum Materials Database"}, "ground_state": {"method": "r²SCAN", "program": "dft", "energy_above_hull_meV_per_atom": 4, "magnetic_order": "ferromagnetic"}, "notes_on_the_results": {"notes": ["The free electrons' plasma energy is 6.22 eV (6.6 along a, 6.2 along b and 5.9 along c). The plasmon is given for light polarised along a, where the crystal conducts best. That polarisation's ε₁ first rises through zero at 7.28 eV, but with an ε₂ of 3.2 that is too damped to count as a plasmon. With such a loss a zero counts only if its width is under a fifth of its energy, and this one's width is 3.08 eV. That polarisation has no plasmon up to 24 eV.", "Up to 8 eV, the mean ε₂ of the transitions between bands has a local peak of 40 at 1.3 eV. For light polarised along a, the ε₂ of the transitions between bands is already over 1 at 0.3 eV, the lowest energy that is looked at, so no onset is given.", "The absorption of a small sphere of it in water has no strong, clear peak between 0.5 and 5 eV, but rises to 78 μm² per μm³ by 5 eV. The sphere's plasmon needs ε₁ near −3.5 and a small ε₂.", "From 0.97 eV to 1.68 eV, ε₁ is negative for one polarisation and positive for another, and that is the widest of several such stretches. But to count as hyperbolic it has to be larger in size than ε₂ in both, and no such range is 0.05 eV wide. Within that stretch it comes nearest at 1.42 eV, where ε is −4.7 + 38i along a, 9.4 + 41i along b and −10 + 43i along c."]}, "run_times": {"this_property": ["r²SCAN single point with independent-particle optics (4 atoms, 3,740 k-points, 38 empty bands, spin-polarised): 6.1 min on 16 vCPUs (AMD EPYC)."]}}